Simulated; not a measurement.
{"material": "amorphous Lu₀.₆Si₀.₄O₁.₇ on 4H-SiC", "family": "amorphous insulators on GaN and silicon carbide", "design": {"channel": "4H-SiC", "host": "Lu", "guest": "Si", "share": 0.4, "nitrogen": 0}, "what": "one cell of amorphous Lu₀.₆Si₀.₄O₁.₇", "formula": "Lu24O68Si16", "method": "Quenched from the melt with the learned potential PET-MAD, which also gave the vibrations, and relaxed with its cell in r²SCAN (our DFT code). The gap with vibrations is from one snapshot, so its difference from the gap at rest is noisy. A gap is at Γ. It passes over one filled level for every 20 anions, and up to as many empty ones that are spread over fewer than ten atoms. The optical permittivity is from r²SCAN in VASP.", "check_against_measurements": {"summary": "Barriers for holes were compared with 18 photoemission values from three groups, mostly of simple oxides on GaN. A change of insulator within one group's values was 0.63 eV off, against 1.03 eV for predicting no change, but among the metal oxides alone it was hardly better than predicting no change. Barriers for electrons failed the same check (1.6 eV off, no better than no change), and oxynitrides, the interface's own dipole and the other properties are unchecked.", "properties": {"barrier for holes": {"bar": "missed, with an error in a change of 0.63 eV, where 0.5 was allowed and predicting no change gives 1.03", "least_change_taken_as_resolved": "0.65 eV"}}, "failed": {"barrier for electrons": "an error in a change of 1.63 eV, against a bar of 0.50 and 1.60 for predicting no change"}}, "known_limit": "Against 12 measured cases on GaN and SiC, ten of this method's conduction edges were within about 0.8 eV, as often high as low. MgO's was about 3 eV too low, and that of an oxide of Al and Ti 1.5 eV too high. So a change in the barrier for electrons between insulators was no better than predicting none.", "caveats": ["By our own rule, a cell is partly crystallised if its cations' strongest Bragg peak is over half a perfect crystal's. Glassy ones have 0.15 to 0.4 of it, and some lie between.", "The hybrid's gaps of these glasses can miss those of real films by about 2 eV either way. Silica's is 9.9 eV against a measured 8.9 (Afanas'ev and Stesmans, 2000), and MgO's barriers on GaN are 2.3 eV for holes and 0.1 for electrons, against a measured 1.2 and 2.8 (Supardan and colleagues, 2019)."], "quench_ps": 13.8, "partly_crystallised": false, "density_g_cm3": 6.415, "optical_permittivity_zz": 3.019, "gap_ev": {"r2scan": 4.36, "hse06": 5.531, "dielectric_dependent_pbe0": 7.049, "dielectric_dependent_pbe0_with_vibrations": 6.938}, "cations": {"Lu": {"anions_around": 6.458, "median_bond_angstrom": 2.253}, "Si": {"anions_around": 4.0, "median_bond_angstrom": 1.631}}, "largest_force_left_ev_angstrom": 0.012, "structure_from_learned_potential": {"lattice_angstrom": [[11.468, 0.0, 0.0], [0.0, 11.468, 0.0], [0.0, 0.0, 11.468]], "sites_fractional": [["O", 0.9486, 0.5449, 0.8653], ["O", 0.0828, 0.0804, 0.1485], ["Lu", 0.9783, 0.9667, 0.2707], ["O", 0.1907, 0.128, 0.5908], ["O", 0.0316, 0.5355, 0.5012], ["O", 0.6275, 0.4861, 0.238], ["O", 0.0415, 0.2531, 0.0201], ["O", 0.4385, 0.2426, 0.8236], ["O", 0.2378, 0.1308, 0.8324], ["Lu", 0.9775, 0.3657, 0.8772], ["O", 0.8556, 0.9656, 0.4234], ["Si", 0.4962, 0.6724, 0.4273], ["O", 0.7491, 0.8124, 0.2955], ["Si", 0.4959, 0.5255, 0.2055], ["O", 0.7753, 0.2256, 0.4595], ["Si", 0.908, 0.1915, 0.4769], ["O", 0.5338, 0.3696, 0.4602], ["Si", 0.1666, 0.3208, 0.0388], ["Si", 0.9619, 0.4478, 0.4143], ["O", 0.4019, 0.0661, 0.6746], ["O", 0.243, 0.6081, 0.109], ["O", 0.8028, 0.255, 0.1875], ["Si", 0.1638, 0.8062, 0.6486], ["Lu", 0.2224, 0.5992, 0.9317], ["Si", 0.5083, 0.1796, 0.1404], ["Lu", 0.4533, 0.4262, 0.6191], ["O", 0.7168, 0.5684, 0.8887], ["O", 0.6331, 0.6344, 0.4439], ["Si", 0.7355, 0.8864, 0.8381], ["O", 0.0007, 0.8676, 0.1024], ["Lu", 0.6696, 0.6919, 0.6254], ["Lu", 0.4302, 0.8463, 0.8114], ["Si", 0.4082, 0.3201, 0.9411], ["Lu", 0.5257, 0.5925, 0.8952], ["Lu", 0.9825, 0.5568, 0.6837], ["O", 0.4986, 0.5935, 0.083], ["O", 0.9164, 0.1203, 0.6026], ["O", 0.6135, 0.8602, 0.9027], ["O", 0.4219, 0.5915, 0.5189], ["Lu", 0.456, 0.9505, 0.3277], ["O", 0.0227, 0.4321, 0.2873], ["O", 0.0748, 0.8501, 0.3628], ["Si", 0.7286, 0.4804, 0.7767], ["Lu", 0.2336, 0.5854, 0.5286], ["O", 0.7986, 0.1632, 0.97], ["O", 0.9737, 0.1373, 0.8261], ["O", 0.2011, 0.6515, 0.3532], ["Lu", 0.1095, 0.0412, 0.7416], ["Lu", 0.3741, 0.7476, 0.131], ["O", 0.5176, 0.8624, 0.1663], ["Lu", 0.8083, 0.1716, 0.7728], ["O", 0.3582, 0.2657, 0.5708], ["O", 0.8283, 0.8937, 0.9461], ["Lu", 0.6923, 0.8692, 0.1133], ["O", 0.8264, 0.0283, 0.1495], ["O", 0.0427, 0.8823, 0.6471], ["O", 0.2383, 0.8664, 0.0601], ["O", 0.0783, 0.7233, 0.9444], ["Si", 0.3313, 0.1261, 0.5636], ["Lu", 0.256, 0.0528, 0.0348], ["O", 0.5278, 0.7074, 0.7369], ["O", 0.4102, 0.0176, 0.9027], ["O", 0.7451, 0.9988, 0.7496], ["O", 0.1013, 0.9575, 0.921], ["O", 0.6237, 0.1031, 0.1046], ["O", 0.5018, 0.2834, 0.0408], ["Lu", 0.8673, 0.6896, 0.9473], ["Lu", 0.7457, 0.6235, 0.2828], ["O", 0.7927, 0.7818, 0.7567], ["O", 0.5393, 0.2368, 0.2648], ["O", 0.1418, 0.4343, 0.9622], ["O", 0.2987, 0.8472, 0.2922], ["O", 0.394, 0.4321, 0.2329], ["Lu", 0.2074, 0.4956, 0.253], ["O", 0.7919, 0.5495, 0.6674], ["Lu", 0.1681, 0.3279, 0.5852], ["Lu", 0.0051, 0.2501, 0.2168], ["O", 0.2524, 0.8744, 0.7328], ["Lu", 0.6805, 0.3341, 0.349], ["O", 0.3934, 0.4547, 0.909], ["Lu", 0.867, 0.9319, 0.6063], ["O", 0.8276, 0.4812, 0.3835], ["O", 0.7946, 0.356, 0.7991], ["O", 0.2742, 0.4618, 0.6609], ["O", 0.6298, 0.9957, 0.3654], ["Si", 0.7586, 0.1483, 0.1062], ["O", 0.2875, 0.2611, 0.9951], ["O", 0.376, 0.7148, 0.9245], ["Si", 0.1059, 0.8433, 0.0123], ["O", 0.1367, 0.671, 0.6842], ["O", 0.982, 0.1409, 0.365], ["O", 0.3944, 0.0983, 0.1567], ["O", 0.7195, 0.8434, 0.5318], ["Si", 0.7275, 0.9056, 0.4012], ["O", 0.0433, 0.386, 0.7127], ["O", 0.9797, 0.3212, 0.4872], ["Lu", 0.3936, 0.2955, 0.3731], ["O", 0.7717, 0.6942, 0.1047], ["O", 0.2258, 0.7909, 0.5193], ["Lu", 0.9556, 0.0445, 0.9993], ["O", 0.3697, 0.0929, 0.4334], ["O", 0.2407, 0.4104, 0.4263], ["O", 0.1804, 0.3216, 0.1776], ["Si", 0.1987, 0.792, 0.3732], ["O", 0.4607, 0.6391, 0.2912], ["O", 0.5909, 0.464, 0.7413], ["Si", 0.375, 0.1149, 0.8072], ["O", 0.481, 0.8083, 0.4482]]}, "structure_after_r2scan": {"lattice_angstrom": [[11.433, -0.02, 0.151], [-0.02, 11.36, 0.522], [0.151, 0.522, 11.46]], "sites_fractional": [["O", 0.9353, 0.5367, 0.864], ["O", 0.1014, 0.0753, 0.1689], ["Lu", 0.9779, 0.9589, 0.276], ["O", 0.1958, 0.0978, 0.5699], ["O", 0.0428, 0.5308, 0.4976], ["O", 0.6401, 0.4853, 0.2397], ["O", 0.0567, 0.24, 0.0151], ["O", 0.4403, 0.2374, 0.8198], ["O", 0.2174, 0.174, 0.7764], ["Lu", 0.9562, 0.3466, 0.884], ["O", 0.8547, 0.9689, 0.4347], ["Si", 0.4954, 0.658, 0.408], ["O", 0.7924, 0.809, 0.3022], ["Si", 0.5086, 0.5186, 0.1996], ["O", 0.7962, 0.2177, 0.4997], ["Si", 0.932, 0.1779, 0.4787], ["O", 0.5477, 0.3557, 0.4806], ["Si", 0.1754, 0.3191, 0.0205], ["Si", 0.9779, 0.441, 0.4173], ["O", 0.3957, 0.052, 0.6961], ["O", 0.2397, 0.5982, 0.0989], ["O", 0.8109, 0.2659, 0.2272], ["Si", 0.1566, 0.7971, 0.6434], ["Lu", 0.1984, 0.6121, 0.9246], ["Si", 0.5243, 0.1921, 0.1549], ["Lu", 0.4531, 0.4, 0.6381], ["O", 0.7038, 0.5627, 0.8887], ["O", 0.6359, 0.6346, 0.4182], ["Si", 0.717, 0.9263, 0.8468], ["O", 0.981, 0.881, 0.1026], ["Lu", 0.6252, 0.6722, 0.6053], ["Lu", 0.4159, 0.8656, 0.8026], ["Si", 0.4151, 0.3123, 0.9364], ["Lu", 0.513, 0.5984, 0.8849], ["Lu", 0.9815, 0.5532, 0.6811], ["O", 0.502, 0.5899, 0.0729], ["O", 0.952, 0.0953, 0.6013], ["O", 0.5831, 0.8971, 0.8767], ["O", 0.4377, 0.5747, 0.5199], ["Lu", 0.4578, 0.9478, 0.3248], ["O", 0.0347, 0.4292, 0.2881], ["O", 0.0622, 0.8136, 0.3524], ["Si", 0.7259, 0.4925, 0.7717], ["Lu", 0.2418, 0.5744, 0.5268], ["O", 0.8315, 0.2278, 0.0072], ["O", 0.9539, 0.1504, 0.8165], ["O", 0.2352, 0.6567, 0.3423], ["Lu", 0.0953, 0.0347, 0.7317], ["Lu", 0.3712, 0.7368, 0.1137], ["O", 0.5069, 0.8652, 0.1586], ["Lu", 0.8186, 0.197, 0.7036], ["O", 0.3605, 0.2464, 0.58], ["O", 0.7807, 0.9615, 0.9641], ["Lu", 0.6932, 0.8928, 0.1362], ["O", 0.8425, 0.0514, 0.1659], ["O", 0.029, 0.8606, 0.6461], ["O", 0.2143, 0.8487, 0.0644], ["O", 0.0486, 0.7235, 0.9572], ["Si", 0.3367, 0.1057, 0.5698], ["Lu", 0.2656, 0.0254, 0.1031], ["O", 0.5091, 0.7266, 0.7301], ["O", 0.3483, 0.0253, 0.9183], ["O", 0.741, 0.027, 0.7341], ["O", 0.0788, 0.9567, 0.9099], ["O", 0.6428, 0.123, 0.1176], ["O", 0.5065, 0.2874, 0.0406], ["Lu", 0.8482, 0.6819, 0.9389], ["Lu", 0.7646, 0.6236, 0.2776], ["O", 0.7953, 0.8153, 0.7992], ["O", 0.5583, 0.2453, 0.2751], ["O", 0.1454, 0.4317, 0.9336], ["O", 0.2809, 0.8863, 0.2843], ["O", 0.4064, 0.4221, 0.2343], ["Lu", 0.2198, 0.4876, 0.2542], ["O", 0.7914, 0.5815, 0.6673], ["Lu", 0.1716, 0.3072, 0.6109], ["Lu", 0.0175, 0.25, 0.211], ["O", 0.2358, 0.8723, 0.7231], ["Lu", 0.6968, 0.3338, 0.3684], ["O", 0.4034, 0.4474, 0.8906], ["Lu", 0.8532, 0.9163, 0.6225], ["O", 0.8405, 0.4722, 0.3935], ["O", 0.7792, 0.3603, 0.7823], ["O", 0.2756, 0.4444, 0.6639], ["O", 0.6434, 0.9657, 0.3312], ["Si", 0.7754, 0.1762, 0.1314], ["O", 0.293, 0.247, 0.988], ["O", 0.3637, 0.7185, 0.9218], ["Si", 0.0829, 0.8456, 0.0127], ["O", 0.1444, 0.6566, 0.6918], ["O", 0.9936, 0.1351, 0.3635], ["O", 0.4134, 0.105, 0.1841], ["O", 0.7145, 0.8288, 0.5344], ["Si", 0.7423, 0.8924, 0.4015], ["O", 0.0229, 0.3755, 0.7094], ["O", 0.0002, 0.3078, 0.4899], ["Lu", 0.4093, 0.2902, 0.389], ["O", 0.7606, 0.7101, 0.1018], ["O", 0.218, 0.7854, 0.512], ["Lu", 0.9467, 0.0614, 0.9944], ["O", 0.4014, 0.0812, 0.4487], ["O", 0.2522, 0.4039, 0.4336], ["O", 0.1853, 0.3335, 0.1581], ["Si", 0.1976, 0.7916, 0.3646], ["O", 0.4604, 0.6288, 0.2772], ["O", 0.5913, 0.4922, 0.7216], ["Si", 0.346, 0.1253, 0.8103], ["O", 0.4706, 0.7898, 0.4362]]}, "run_times": ["r²SCAN and HSE06 on the channel's crystal in our DFT code (8 atoms): 8 s on 16 vCPUs (Intel Xeon).", "melt, quench and vibrations of the glass with PET-MAD, 6 runs (108 atoms): 1,813 to 1,977 s each on 4 vCPUs (AMD EPYC, Intel Xeon).", "r²SCAN relaxation of the glass in our DFT code, 6 runs (108 atoms): 291 to 791 s each on 16 vCPUs (AMD EPYC).", "levels of the glass in our DFT code, once with HSE06 and twice with dielectric-dependent PBE0, 6 runs (108 atoms): 370 to 721 s each on 16 vCPUs (AMD EPYC, Intel Xeon).", "melt and quench of the insulator on the channel with PET-MAD, 10 runs (280 atoms): 692 to 1,632 s each on 16 vCPUs (AMD EPYC, Intel Xeon).", "r²SCAN relaxation of the stack in our DFT code, 10 runs (376 atoms): 277 to 539 s each on 16 vCPUs (AMD EPYC, Intel Xeon)."]}